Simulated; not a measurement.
{"formula": "Y3O4Br", "space_group": "Cmcm", "property": "point defect", "of": {"defect": "Co on Y's site", "site": ["Y", "8f", 0, 0.3141, 0.603]}, "method": {"name": "r²SCAN supercell at one k-point, searched from several starting structures in PBEsol, corrected for its size, and set against HSE06's band edges", "program": "VASP 6.6.1, with our DFT code for the band edges and the permittivity, and pydefect 0.10.1 for the correction", "known_error": "Twenty-nine levels of Ti to Cu, nearly all in tetrahedral semiconductors, were 0.2 eV from measured ones on average, but both in gaps of over 3.5 eV were 0.8 too high; formation energies were 0.5 eV off for Schottky and Frenkel pairs, nearly all in halides, and a like calculation of neutral oxygen vacancies was 0.8 eV off."}, "notes": ["An electron that might trap itself beside it wasn't sought. Only the nearest neighbours are listed, so longer bonds may be left out.", "The remaining notes are on the crystal's structure and ground state.", "The gap in r²SCAN is typically 20 to 30% too narrow, by our tests."], "caution": "Some of these results are doubtful; see the notes after them.", "structure": {"cell": {"a": 4.064, "b": 11.721, "c": 11.616}, "sites": [["Y", "4c", 0, 0.3819, 0.25], ["Y", "8f", 0, 0.3141, 0.603], ["O", "4c", 0, 0.5666, 0.25], ["O", "4c", 0, 0.809, 0.25], ["O", "8f", 0, 0.27, 0.0896], ["Br", "4a", 0, 0, 0]], "relaxed_in": "r²SCAN", "starting_structure": "a calculated one from the Materials Project"}, "values": {"stable_charges": null, "transition_levels": null, "formation_energy_with_fermi_level_at_valence_band_top_eV": null, "formation_energy_with_fermi_level_in_mid_gap_eV": null}, "ground_state": {"method": "r²SCAN", "program": "our DFT code", "energy_above_hull_meV_per_atom": 0, "magnetic_order": "none"}, "notes_on_the_results": {"notes": ["Charges from +4 to −4 were calculated, in a supercell of 80 atoms whose images lie 11.6 Å apart. There, at one mean-value k-point, away from Γ, VASP relaxed 57 defect structures with PBEsol, and then, with r²SCAN, the best at each charge that the defect held. A relaxation stops, often at its first step in the second functional, once it is predicted to gain under 4 meV more in the first or 8 meV in the second, and that gain is counted. One that runs out of steps may have up to 50 meV left. The size correction (after Kumagai and Oba) uses a static permittivity of 9.4 to 15.0 by axis. Of two sites it is on the one that is lowest at a charge of 0, by 0.40 eV in PBEsol. Its other charges were started only there, and on another site its levels may differ.", "The band edges are HSE06's, by our DFT code, 5.8 eV apart. Aligned by the mean electrostatic potential, HSE06's valence-band top lies 0.73 eV below r²SCAN's, and its conduction-band bottom 0.09 eV above r²SCAN's, whose gap is 4.95 eV with the supercell's settings. Unless it is said below, a deep level stays put while those edges move, so its depth changes by that edge's shift.", "The defect's levels aren't settled, since at a charge of −4 a run didn't finish or didn't settle.", "The study goes on without counting those runs of the defect, so none of the numbers below is settled. As the Fermi level rises through the gap, the defect's charge goes from +3 to +2, then +1, then 0, then −1, then −2. (+3/+2) lies 0.10 eV above the valence-band top and 5.68 eV below the conduction-band bottom. (+2/+1) lies 0.56 eV above the valence-band top and 5.21 eV below the conduction-band bottom. (+1/0) lies 1.27 eV above the valence-band top and 4.50 eV below the conduction-band bottom. (0/−1) lies 2.60 eV above the valence-band top and 3.18 eV below the conduction-band bottom. (−1/−2) lies 5.21 eV above the valence-band top and 0.56 eV below the conduction-band bottom.", "At a charge of 0, with four unpaired electrons and 78% of the atoms' spin on one Co, it has 5 O at 1.82 to 2.25 Å, where Y had 5 O at 2.21 to 2.30 Å, and lies 0.3 Å off the site. At a charge of −1, with three unpaired electrons and 91% of the atoms' spin on one Co, it has 5 O at 2.11 to 2.19 Å, where Y had 5 O at 2.21 to 2.30 Å. At a charge of +1, with five unpaired electrons and 67% of the atoms' spin on one Co, it has 5 O at 1.81 to 2.06 Å, where Y had 5 O at 2.21 to 2.30 Å, and lies 0.3 Å off the site. At a charge of +2, with four unpaired electrons and 67% of the atoms' spin on one Co, it has 5 O at 1.82 to 1.93 Å, where Y had 5 O at 2.21 to 2.30 Å, and lies 0.5 Å off the site, and one O atom has moved 0.7 Å towards the defect's site. At a charge of −2, with two unpaired electrons and 93% of the atoms' spin on one Co, it has 4 O at 2.02 to 2.20 Å, where Y had 5 O at 2.21 to 2.30 Å (of which 1 O is now 3.44 Å away), and lies 0.9 Å off the site.", "Formation energy, not settled: 1.48 eV with the Fermi level in mid-gap (−0.16 eV at the valence-band top and −1.97 eV at the conduction-band bottom), under the conditions of growth that favour the defect most, with chemical potentials, counted from the elements at 0 K, of −0.34 eV for Co and −6.48 eV for Y, in equilibrium with Br₂ gas at 1000 K and 1 bar, solid Y₂O₃ from the Materials Project, solid YOBr from the Materials Project and solid Co₃O₄ from the Materials Project. Where the energy is below zero, the defect would form until it had moved the Fermi level.", "At a charge of 0 the defect can capture an electron from the conduction-band bottom, which frees 3.18 eV. Its luminescence isn't settled, since its levels aren't, so these numbers are only for information. The atoms then move, by 2.8 amu^½ Å in mass-weighted distance, and give 1.15 eV to phonons, so the emission peaks at 2.03 eV. Of that relaxation, 0.32 eV is the correction for the cell's size, mostly for the ions' polarisation beyond it. The motion and its forces are only those within the cell. By the forces that set off that motion, the phonons' mean energy is 64 meV, and so the Huang–Rhys factor is 18. That makes the band 0.64 eV wide at half its height in the cold, and 0.69 eV at 300 K. The two states' parabolas cross 0.90 eV up, which is the classical barrier to capture without light. Any error in HSE06's gap passes into these energies.", "At a charge of +3, −2 and −4 at least one starting structure didn't settle, or rearranged the whole cell, and is left out. Where Co has a partly filled d or f shell, its levels are less sure, since r²SCAN misplaces such a shell. The spin isn't settled, since with one unpaired electron the charge of +3 lies only about 0.13 eV higher than with three; and with two unpaired electrons the charge of +2 lies only about 0.07 eV higher than with four; and with three unpaired electrons the charge of +1 lies only about 0.03 eV higher than with five. At a charge of +4 a state with four unpaired electrons lay lowest in PBEsol, but had some of its charge in a band. So the one that was kept, with two unpaired electrons, may be an excited state, and that charge more stable than it seems. That near the valence-band top, and at so high a charge, (+3/+2) may not lie in the gap at all, given the error of the correction for the cell's size."]}, "run_times": {"this_property": ["Our DFT code, r²SCAN single point (16 atoms, 40 k-points): 7 s on 4 vCPUs (Intel Xeon 6975P-C).", "Our DFT code, HSE06 single point with band energies (16 atoms, 24 k-points, bands at 1 k-point): 62 s on 16 vCPUs (AMD EPYC).", "Our DFT code, r²SCAN single point with band energies (16 atoms, 96 k-points, bands at 4 k-points): 12 s on 4 vCPUs (AMD EPYC).", "Our DFT code, r²SCAN DFPT Γ-point phonons, permittivity and Born charges with their ground state (16 atoms, 40 k-points, further k-points of its own for the field's response): 46 s on 16 vCPUs (AMD EPYC).", "pydefect, finite-size charge corrections, 62 runs: 2 to 5 s each on 4 vCPUs, summing to 2.5 min.", "Its runs, timed or not, include those on the perfect crystal, and any on an element, but not those behind its hull of competing phases."]}}